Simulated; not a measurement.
{"formula": "Sc5ZrCo4", "space_group": "P4/mmm", "property": "electric field gradients and quadrupole couplings", "method": {"name": "r²SCAN", "program": "dft", "known_error": "In our tests on 74 crystals, none a known magnet or with a U, 83 quadrupole couplings lay typically 10% from the measured ones, but small ones can be far off, and in four salts with nearly degenerate d orbitals Fe's Mössbauer splittings were mostly 1.6 to 3 times too large."}, "notes": ["The gradients are for atoms at rest. Vzz is the tensor's principal value of largest size. A coupling is the size of eQVzz/h, for the isotope's tabulated quadrupole moment Q (Stone, IAEA, INDC(NDS)-0833, 2021). A site's number counts its element's sites in the structure's order.", "The gradients are those of the magnetic state, whose order, uneven filling of the orbitals or slight distortion can give a site a gradient or an asymmetry that the structure's symmetry forbids. Where it makes a site's atoms differ, the largest is given. An NQR line leaves out the hyperfine field of that order, which would split it.", "The remaining notes are on the crystal's structure and ground state.", "r²SCAN puts the magnetic metals Cr, Fe and Co too low in energy beside many of their compounds, so one that has been made can seem unstable, most of all where that element is among its competing phases.", "r²SCAN can give a metal moments that are too large, or that the real one lacks, and can choose the wrong order."], "caution": "Some of these results are doubtful; see the notes after them.", "structure": {"cell": {"a": 3.156, "c": 17.268}, "sites": [["Sc", "1a", 0, 0, 0], ["Sc", "2g", 0, 0, 0.1814], ["Sc", "2g", 0, 0, 0.3615], ["Zr", "1d", 0.5, 0.5, 0.5], ["Co", "2h", 0.5, 0.5, 0.0917], ["Co", "2h", 0.5, 0.5, 0.2752]], "relaxed_in": "r²SCAN", "starting_structure": "a calculated one from the Alexandria database"}, "values": {"sites": {"Sc1": {"Vzz_1e21_V_per_m2": -0.42, "asymmetry": 0.0, "Vzz_axis": "along c", "isotope": "45Sc", "quadrupole_coupling_size_MHz": 2.23, "highest_NQR_line_MHz": 0.479}, "Sc2": {"Vzz_1e21_V_per_m2": -0.05, "asymmetry": 0.0, "Vzz_axis": "along c", "isotope": "45Sc", "quadrupole_coupling_size_MHz": 0.241, "highest_NQR_line_MHz": 0.052}, "Sc3": {"Vzz_1e21_V_per_m2": 0.32, "asymmetry": 0.0, "Vzz_axis": "along c", "isotope": "45Sc", "quadrupole_coupling_size_MHz": 1.71, "highest_NQR_line_MHz": 0.366}, "Zr": {"Vzz_1e21_V_per_m2": -1.84, "asymmetry": 0.0, "isotope": "91Zr", "quadrupole_coupling_size_MHz": 7.83, "highest_NQR_line_MHz": 2.35}, "Co1": {"Vzz_1e21_V_per_m2": null}, "Co2": {"Vzz_1e21_V_per_m2": 0.21, "asymmetry": 0.0, "isotope": "59Co", "quadrupole_coupling_size_MHz": 2.14, "highest_NQR_line_MHz": 0.458}}}, "ground_state": {"method": "r²SCAN", "program": "dft", "energy_above_hull_meV_per_atom": 35, "magnetic_order": "antiferromagnetic"}, "notes_on_the_results": {"notes": ["In 10²¹ V/m², Vzz comes out as +0.11 (asymmetry 0.00) at Co1. That isn't given as a value, since it changes much with the k-points.", "At Sc2, a coarser mesh of k-points changes the gradient by 19%.", "At Sc3, a coarser mesh of k-points changes the gradient by 6%.", "At Zr and Co2, a coarser mesh of k-points may change the gradient by up to a quarter, or by 0.04 × 10²¹ V/m² where it is small."]}, "run_times": {"this_property": ["r²SCAN single point with electric field gradients, 2 runs (20 atoms, spin-polarised): 39 s (242 k-points) and 92 s (578 k-points) on 16 vCPUs (AMD EPYC)."]}}